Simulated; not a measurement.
{"formula": "EuAu2(SO4)4", "space_group": "C2/m", "property": "plasma frequency and Fermi velocity", "method": {"name": "r²SCAN", "program": "The DFT code and BoltzTraP2 26.3.1", "known_error": "In our tests on 28 metals, its plasma frequencies missed the measured ones by 13% in the median and were mostly too high, most of all in the magnets Fe and FeSn, at 1.7 and 2.6 times the measured."}, "notes": ["BoltzTraP2 interpolated the bands from 3877 irreducible k-points. The sums over the Fermi surface are at 300 K, without spin–orbit coupling. The plasma frequency is Drude's, unscreened. All electrons are taken to have one mean free path λ, which isn't calculated. Correlations that make electrons heavier are left out.", "r²SCAN puts europium's filled 4f states too high, so the real crystal may be a semiconductor, with no Fermi surface.", "These are the figures of the magnetic order that is given, and can change much with that order.", "The remaining notes are on the crystal's structure and ground state.", "r²SCAN can make the volume of a compound of divalent Eu 5% too small. It also binds trivalent Eu too weakly, by about 0.6 eV for each Eu atom beyond its usual error, in our test against measurement.", "r²SCAN can choose the wrong magnetic order in a metal."], "caution": "Some of these results are doubtful; see the notes after them.", "structure": {"cell": {"a": 9.102, "b": 8.991, "c": 8.703, "beta": 109.98}, "sites": [["Eu", "2a", 0, 0, 0], ["Au", "2c", 0, 0, 0.5], ["Au", "2d", 0, 0.5, 0.5], ["S", "8j", 0.1674, 0.2506, 0.7387], ["O", "8j", 0.022, 0.3493, 0.6755], ["O", "8j", 0.1411, 0.1603, 0.8647], ["O", "8j", 0.1753, 0.1563, 0.5987], ["O", "8j", 0.1923, 0.1592, 0.2083]], "relaxed_in": "r²SCAN", "starting_structure": "a guess, made by putting other elements into another crystal's structure, and relaxing or resizing it with learned potentials"}, "values": {"plasma_frequency_eV": 0.58, "rms_fermi_velocity_1e5_m_per_s": 0.73, "resistivity_times_mean_free_path_1e-16_ohm_m2": 118, "lowest_plasma_frequency_eV": 0.12, "highest_plasma_frequency_eV": 0.79, "resistivity_times_mean_free_path_along_best_axis_1e-16_ohm_m2": 66.3, "resistivity_times_mean_free_path_along_worst_axis_1e-16_ohm_m2": null, "spin_polarisation_of_current_percent": 100}, "ground_state": {"method": "r²SCAN", "program": "dft", "energy_above_hull_meV_per_atom": 0, "magnetic_order": "ferromagnetic", "kind_of_order_is_decided_in_this_method": false}, "notes_on_the_results": {"notes": ["The plasma frequency is 0.79 eV along [101], 0.60 along b and 0.12 at 2° from [10−1], with a root mean square of 0.58.", "The resistivity times λ is 66.3 × 10⁻¹⁶ Ω m² along [101], 102 along b and 1800 at 2° from [10−1], with a harmonic mean of 118. A product of over 999 isn't given as a value, since it is only rough, and the k-mesh's noise can make it far too low.", "The mean plasma frequency is 0.58 eV for the majority spin and 0.00 eV for the minority spin, which add in squares. In these sums the two spins have 0.35 and 0.00 states per eV and atom. With one relaxation time, the current's spin polarisation is 100%, in favour of the majority spin.", "A plasma frequency under 0.2 eV may be mostly the k-mesh's noise.", "The remaining notes are on the crystal's structure and ground state.", "Its Eu has a moment of about 6 μB, which marks it as trivalent, or nearly so. The real trivalent ion has no moment in its ground state, since its orbital moment, which is left out here, cancels its spin. r²SCAN also puts its one empty majority-spin 4f level at or just above the Fermi level, which closes any real gap or makes it far too narrow.", "The magnetic order is undecided, since the lowest states are too close to rank with confidence.", "The ground state's Fermi level lies about 0.2 eV above a gap of about 0.4 eV, with 1 electron between them for every 23 atoms, and about 0.2 eV below a gap of about 0.3 eV, with 1 hole between them for every 23 atoms. r²SCAN puts europium's filled 4f states too high, which often closes a gap, and then makes its magnetic order unreliable. In that functional the crystal's electrons nearly fill whole bands, so the real one may well be a semiconductor.", "Spin–orbit coupling takes the ground state's density of states at the Fermi level from 0.31 to 0.53 per eV per atom. So large a change may come from a sharp peak, and is then unreliable."]}, "run_times": {"this_property": ["r²SCAN single point with band energies, 15 runs (23 atoms, 300 k-points, spin-polarised): from 87 s (bands at 646 k-points) to 4.1 min (bands at 647 k-points) on 16 vCPUs, summing to 41 min.", "BoltzTraP2, band interpolation and Boltzmann transport, 4 runs (23 atoms, 2 bands): from 2 s (70 irreducible k-points) to 7 s (1,357 irreducible k-points) on 4 vCPUs (Intel Xeon), summing to 14 s.", "BoltzTraP2, band interpolation and Boltzmann transport (23 atoms, 2 bands, 3,877 irreducible k-points): 41 s on 32 vCPUs (AMD EPYC).", "Together these used 11 vCPU-hours."]}}